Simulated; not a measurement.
{"formula": "Mg2B2O5", "space_group": "P2_1/c", "property": "spin–orbit splittings at the band edges", "method": {"name": "r²SCAN with spin–orbit coupling", "program": "dft", "known_error": "In our tests on 11 semiconductors with no atom heavier than tellurium, r²SCAN's split-off energies were typically 5% under the measured ones (in Carrier and Wei, arXiv:cond-mat/0403409), while its gaps are usually too narrow, and its spin splittings have had only one test against measurement (Sakano et al., arXiv:1205.3005)."}, "notes": ["The bands, and so the gap, were made self-consistent with spin–orbit coupling, with no atom moved.", "The crystal has an inversion, which with time reversal keeps every level twofold, so no band's spins are split.", "Coordinates of k are in the reciprocal axes of the conventional cell.", "The remaining notes are on the crystal's structure and ground state.", "The gap in r²SCAN is typically 20 to 30% too narrow, by our tests."], "structure": {"cell": {"a": 9.197, "b": 3.109, "c": 12.393, "beta": 104.95}, "sites": [["Mg", "4e", 0.1025, 0.2557, 0.4372], ["Mg", "4e", 0.352, 0.7316, 0.3549], ["B", "4e", 0.1682, 0.1624, 0.6902], ["B", "4e", 0.3572, 0.6886, 0.091], ["O", "4e", 0.0549, 0.2535, 0.0978], ["O", "4e", 0.178, 0.2328, 0.2978], ["O", "4e", 0.2587, 0.7543, 0.4887], ["O", "4e", 0.2977, -0.072, 0.6814], ["O", "4e", 0.4932, 0.232, 0.3875]], "relaxed_in": "r²SCAN", "starting_structure": "a measured one from the Crystallography Open Database"}, "values": {"r²SCAN_gap_without_the_coupling_eV": 6.07, "r²SCAN_gap_with_the_coupling_eV": 6.07, "valence_top_at": "near k = (0.42, 0.17, −0.64)", "conduction_bottom_at": "Γ", "valence_spin_splitting_meV": 0, "valence_spin_splitting_coefficient_α_eV_Å": 0, "conduction_spin_splitting_meV": 0, "conduction_spin_splitting_coefficient_α_eV_Å": 0}, "ground_state": {"method": "r²SCAN", "program": "dft", "energy_above_hull_meV_per_atom": 0, "magnetic_order": "none"}, "notes_on_the_results": {"notes": ["Without the coupling, neither edge is a threefold level that lies clear of the other bands, so no split-off energy is given."]}, "run_times": {"this_property": ["r²SCAN+SOC single point with band energies (36 atoms, 30 k-points, with a search for the band edges over many further k-points): 32 s on 16 vCPUs (AMD EPYC)."]}}